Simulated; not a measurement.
{"formula": "ScCoAs2", "space_group": "P4/nmm", "property": "magnetic ground state among collinear orders", "method": {"name": "r²SCAN", "program": "dft", "known_error": "On metals of V to Ni other than oxides and halides in our tests, it told rightly whether a magnet has a net moment or is an antiferromagnet in 82 of 96, made strong magnets' net moments 14% too large on average, and gave moments to 13 of 22 that have no magnetic order. Its competing phases and elements may have used any of our builds. Put on one zero, their energies agreed within 0.13 meV per atom in nine of ten, but about one magnetic run in fifty ended in another state."}, "notes": ["The moments are spins alone, and a site's is that within a sphere whose radius is about 0.4 of its atom's shortest bond.", "The polarisation is averaged over about 0.1 eV.", "Moments that are too large can reverse the polarisation's sign, as they do in iron.", "r²SCAN puts the magnetic metals Cr, Fe and Co too low in energy beside many of their compounds, so one that has been made can seem unstable, most of all where that element is among its competing phases.", "In our tests r²SCAN made most magnetic metals' net moments too large, a few by over half. A weak moment can be several times too large, and even a large one may not be real."], "caution": "Some of these results are doubtful; see the notes after them.", "structure": {"origin_choice": 2, "cell": {"a": 3.829, "c": 8.891}, "sites": [["Sc", "2c", 0.25, 0.25, 0.2609], ["Co", "2a", 0.75, 0.25, 0], ["As", "2b", 0.75, 0.25, 0.5], ["As", "2c", 0.25, 0.25, 0.8536]], "relaxed_in": "r²SCAN", "starting_structure": "a calculated one from the Alexandria database"}, "values": {"magnetic_order": "ferromagnetic", "kind_of_order_is_decided_in_this_method": false, "net_moment_μB_per_formula_unit": 0.66, "magnetisation_T": 0.12, "site_moments_μB": {"Co": 0.7}, "spin_polarisation_at_fermi_level_percent": 34, "list_of_orders": [{"order": "parallel spins", "energy_meV_per_magnetic_atom": 0}, {"order": "spins opposed in none of the Co–Co pairs at 2.71 Å and all at 8.86 Å", "energy_meV_per_magnetic_atom": 0.1}, {"order": "spins opposed in 1/4 of the Co–Co pairs at 2.71 Å and all at 8.86 Å (0.9 μB on Co)", "energy_meV_per_magnetic_atom": 11.1}, {"order": "spins opposed in half of the Co–Co pairs at 2.71 Å and none at 8.86 Å (0.9 μB on Co)", "energy_meV_per_magnetic_atom": 12.1}]}, "ground_state": {"method": "r²SCAN", "program": "dft", "energy_above_hull_meV_per_atom": 134}, "notes_on_the_results": {"notes": ["By their coarse meshes of k-points, the list's energies can be several meV off.", "The magnetic order is undecided, since the lowest states are too close to rank with confidence. One of them has opposed spins and no net moment, and the values are for another.", "No state is clearly lower than this one, of those found from 12 collinear starts. The list's distances and energies, per Co, are from rougher runs with fewer k-points, on the structure relaxed from parallel spins. With the two compared states relaxed and with the full k-points, the best other state (spins opposed in half of the pairs at 2.71 Å and all at 8.86 Å) lies 0.1 meV per Co lower. That is so slight that parallel spins are shown by convention. The list leaves out further states, from +12.5 up."]}}